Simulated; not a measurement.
{"formula": "CaRh5As2", "space_group": "Immm", "property": "plasma frequency and Fermi velocity", "method": {"name": "r²SCAN", "program": "The DFT code and BoltzTraP2 26.3.1", "known_error": "In our tests on 28 metals, its plasma frequencies missed the measured ones by 13% in the median and were mostly too high, most of all in the magnets Fe and FeSn, at 1.7 and 2.6 times the measured."}, "notes": ["BoltzTraP2 interpolated the bands from 268 irreducible k-points. The sums over the Fermi surface are at 300 K, without spin–orbit coupling. The plasma frequency is Drude's, unscreened. All electrons are taken to have one mean free path λ, which isn't calculated. Correlations that make electrons heavier are left out."], "values": {"plasma_frequency_eV": 3.62, "rms_fermi_velocity_1e5_m_per_s": 3.75, "resistivity_times_mean_free_path_1e-16_ohm_m2": 15.5, "lowest_plasma_frequency_eV": 3.06, "highest_plasma_frequency_eV": 3.88, "resistivity_times_mean_free_path_along_best_axis_1e-16_ohm_m2": 14.0, "resistivity_times_mean_free_path_along_worst_axis_1e-16_ohm_m2": 19.5}, "structure": {"cell": {"a": 3.906, "b": 6.986, "c": 9.576}, "sites": [["Ca", "2a", 0, 0, 0], ["Rh", "2d", 0.5, 0, 0.5], ["Rh", "8l", 0, 0.195, 0.3528], ["As", "4j", 0.5, 0, 0.253]], "relaxed_in": "r²SCAN", "starting_structure": "a calculated one from the Alexandria database"}, "ground_state": {"method": "r²SCAN", "program": "dft", "energy_above_hull_meV_per_atom": 65, "magnetic_order": "none"}, "notes_on_the_results": {"notes": ["The plasma frequency is 3.88 eV along b, 3.85 along a and 3.06 along c, with a root mean square of 3.62. On their own k-mesh, these sums have 0.58 states per eV and atom at the Fermi level.", "The resistivity times λ is 14.0 × 10⁻¹⁶ Ω m² along a, 14.1 along b and 19.5 along c, with a harmonic mean of 15.5."]}, "run_times": {"this_property": ["r²SCAN single point with band energies (8 atoms, 320 k-points, bands at 98 k-points): 20 s on 4 vCPUs (AMD EPYC).", "r²SCAN single point with band energies, 2 runs (8 atoms, 320 k-points): 12 s (bands at 268 k-points) and 15 s (bands at 320 k-points) on 16 vCPUs (AMD EPYC).", "BoltzTraP2, band interpolation and Boltzmann transport, 2 runs (8 atoms, 6 bands): 4 s (98 irreducible k-points) and 4 s (268 irreducible k-points) on 4 vCPUs (AMD EPYC).", "Together these used 9.1 vCPU-minutes."]}}